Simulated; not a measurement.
{"formula": "HfMn2", "space_group": "P6_3/mmc", "property": "orbital make-up of the electronic states", "method": {"name": "r²SCAN, with Löwdin's projections of the states", "program": "our DFT code", "known_error": "In our tests on 61 crystals, our DFT code and VASP agreed within 0.05 eV on a centre and 1 point on a share nine times in ten, but another choice of orbitals often changes a share by 10 to 60% of itself, and typically moves a centre by 0.1 eV, or by 0.3 for an early metal's d and 0.7 for a metal's p."}, "notes": ["Our DFT code projects the states on free atoms' orbitals, made orthogonal by Löwdin's method, and our own script averages over energy, so counts and shares are approximate.", "A shell's centre is the mean energy of the middle 80% of its filled states, over all its element's atoms, and its marks are the means around their 10% and 90% points. Its count includes its share of the bonds, so a formally empty shell has one too.", "Energies are from the Fermi level, and states are counted down to −12 eV, or −17 for Hf 5d. A shell may have gaps between its marks, so its centre is a mean and needn't be a level. Weight in a distant band can pull a mark far out, and the centre too.", "Densities of states are of both spins, and are converged to about 5%, except beside narrow peaks and in dips. Those at the Fermi level are averaged over about 0.1 eV, so beside a steep edge they take in its tail.", "The rest of the states lies in shells that aren't named, such as most elements' outer s, or in no orbital, as between the atoms. Most metals' empty p shells aren't projected on, so their neighbours' counts and shares take in part of that weight.", "These states are calculated without spin–orbit coupling, which would split Hf 5d.", "The remaining notes are on the crystal's structure and ground state.", "r²SCAN can give a metal moments that are too large, or that the real one lacks, and can choose the wrong order.", "r²SCAN's large moments on Mn made several metals' volumes over 5% too large in our tests."], "caution": "The crystal's structure or ground state is in some doubt; see the notes after the results.", "values": {"filled_shells": {"Hf 5d": {"electrons_per_atom": 3.2, "centre_eV": -1.87, "lower_mark_eV": -4.2, "upper_mark_eV": -0.4}, "Mn 3d": {"electrons_per_atom": 5.7, "centre_eV": -2.66, "lower_mark_eV": -4.0, "upper_mark_eV": -0.7}}, "states_at_the_fermi_level_per_eV_per_atom": 0.69, "mean_states_per_eV_per_atom_in_ranges_from_the_fermi_level": {"−1.5 to 0 eV": 1.02, "−0.3 to 0 eV": 0.85, "0 to 0.3 eV": 0.55, "0 to 1.5 eV": 1.02}, "shares_at_the_fermi_level_percent": {"Mn 3d": 49, "Hf 5d": 31, "the rest": 20}, "states_at_the_fermi_level_per_eV_per_atom_of_its_element": {"Hf 5d": 0.64, "Mn 3d": 0.51}}, "structure": {"cell": {"a": 5.149, "c": 16.521}, "sites": [["Hf", "4e", 0, 0, 0.0911], ["Hf", "4f", "1/3", "2/3", 0.1566], ["Mn", "4f", "1/3", "2/3", 0.6269], ["Mn", "6g", 0.5, 0, 0], ["Mn", "6h", 0.8383, 0.6766, 0.25]], "relaxed_in": "r²SCAN", "starting_structure": "a calculated one from the Materials Project"}, "ground_state": {"method": "r²SCAN", "program": "our DFT code", "energy_above_hull_meV_per_atom": 26, "magnetic_order": "antiferromagnetic"}, "notes_on_the_results": {"notes": ["Within 1.5 eV of the Fermi level the density of states, per eV and atom and averaged over about 0.1 eV, is highest (1.44) at −0.65 eV. It stays above half of that from −1.23 to −0.03 eV. Within 1.5 eV of the Fermi level it is lowest (0.53) at +0.25 eV.", "The remaining notes are on the crystal's structure and ground state.", "The crystal lies 26 meV per atom above another structure of this formula, a measured one (COD 1523075) in space group P6_3/mmc too but with its atoms arranged differently.", "A non-collinear magnetic order, of which none was calculated, is likely to be lower.", "In its magnetic order, a distortion strains the crystal by up to 1.1% and shifts atoms by up to 0.09 Å, which is averaged out in the structure that is given."]}, "run_times": {"this_property": ["Our DFT code, r²SCAN single point with density of states (48 atoms, 84 k-points, 416-point k-mesh for the density of states, spin-polarised): 30 min on 16 vCPUs (AMD EPYC)."]}}